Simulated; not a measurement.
{"formula": "Mg6ZrO8", "space_group": "Fm-3m", "property": "point defect", "of": {"defect": "O vacancy", "site": ["O", "24e", 0.2404, 0, 0]}, "method": {"name": "DD-RSH-CAM supercell at one k-point, with the atoms held where r²SCAN left them after a search in PBEsol, and corrected for its size", "program": "VASP 6.6.1, with our DFT code for the band gap and the permittivities, and pydefect 0.10.1 for the correction", "known_error": "Seven anion vacancies' levels were 0.2 eV from measured ones on average."}, "notes": ["Each charge's spin was chosen at a k-point that splits degenerate levels, and in PBEsol unless another came close there, so a higher one may be the true one.", "The remaining notes are on the crystal's structure and ground state.", "The gap in r²SCAN is typically 20 to 30% too narrow, by our tests."], "caution": "Some of these results are doubtful; see the notes after them.", "structure": {"cell": {"a": 8.577}, "sites": [["Mg", "24d", 0, 0.25, 0.25], ["Zr", "4a", 0, 0, 0], ["O", "8c", 0.25, 0.25, 0.25], ["O", "24e", 0.2404, 0, 0]], "relaxed_in": "r²SCAN", "starting_structure": "a guess, made by putting other elements into a structure that a learned potential had relaxed, and scaling its cell"}, "values": {"host_band_gap_eV": 8.13, "stable_charges": [2, 1, 0, -1, -2], "transition_levels": [{"charges": "+2/+1", "above_valence_band_eV": 4.15, "below_conduction_band_eV": 3.98}, {"charges": "+1/0", "above_valence_band_eV": 5.32, "below_conduction_band_eV": 2.81}, {"charges": "0/-1", "above_valence_band_eV": 7.2, "below_conduction_band_eV": 0.93}, {"charges": "-1/-2", "above_valence_band_eV": 7.61, "below_conduction_band_eV": 0.52}]}, "ground_state": {"method": "r²SCAN", "program": "our DFT code", "energy_above_hull_meV_per_atom": 139, "magnetic_order": "none"}, "notes_on_the_results": {"notes": ["The perfect crystal gains by a distortion that a defect or a carrier set off in another calculation, so it is probably unstable at 0 K, and these numbers are for the undistorted form.", "Charges from +2 to −2 were calculated, in a supercell of 90 atoms whose images lie 10.5 Å apart. There, at one mean-value k-point, away from Γ, VASP relaxed 13 defect structures with PBEsol, and then, with r²SCAN, the best at each charge that the defect held. A relaxation stops, often at its first step in the second functional, once it is predicted to gain under 4 meV more in the first or 8 meV in the second, and that gain is counted. One that runs out of steps may have up to 50 meV left. The size correction (after Kumagai and Oba) uses a static permittivity of 12.2. Of two sites it is on the one that is lowest at a charge of +2, by 0.94 eV in PBEsol. Its other charges were started only there, and on another site its levels may differ.", "VASP then ran DD-RSH-CAM on five of the defect's structures and on the perfect cell, with the atoms held. Those are the states that were stable in r²SCAN or might become so, and the hybrid hasn't tested any other charge. The valence-band top is the perfect cell's highest level, moved by r²SCAN's step from its k-point to the true top, and the gap of 8.1 eV is DD-RSH-CAM's by our DFT code. DD-RSH-CAM's share of exact exchange falls from 100% at short range to 31% at long range, which is the inverse of the crystal's electronic permittivity, and is half way between at 0.3 Å. Where a band edge is made of d levels whose shell isn't full, DD-RSH-CAM's gap can be far too wide: by 1 to 3 eV in the monoxides from MnO to NiO (Liu et al., 2020, J. Phys.: Condens. Matter 32, 015502). In our tests it is 0.7 eV too wide in TiO₂, whose shell is empty, and in LiCoO₂, whose cobalt has no moment, it is 6.5 eV where HSE06 gives 4.2.", "As the Fermi level rises through the gap, the defect's charge goes from +2 to +1, then 0, then −1, then −2. (+2/+1) lies 4.15 eV above the valence-band top and 3.98 eV below the conduction-band bottom. (+1/0) lies 5.32 eV above the valence-band top and 2.81 eV below the conduction-band bottom. (0/−1) lies 7.20 eV above the valence-band top and 0.93 eV below the conduction-band bottom. (−1/−2) lies 7.61 eV above the valence-band top and 0.52 eV below the conduction-band bottom.", "Counting from the valence-band top, the study from r²SCAN's energies, in HSE06's gap of 6.2 eV, has (+2/+1) at 2.90 eV; (+1/0) at 4.09 eV; (0/−1) at 5.78 eV. That puts (+2/+1) 3.31 eV, (+1/0) 2.13 eV and (0/−1) 0.43 eV below HSE06's conduction-band bottom.", "At a charge of +2, its nearest Zr (at first 2.06 Å away) moves about 0.15 Å outwards, and its 4 nearest Mg (at first 2.15 Å away) move about 0.25 Å outwards. At a charge of +1, with one unpaired electron and 39% of the atoms' spin on one Zr and one O, its nearest Zr (at first 2.06 Å away) moves about 0.05 Å outwards, and its 4 nearest Mg (at first 2.15 Å away) move about 0.15 Å outwards. At a charge of 0, its nearest Zr (at first 2.06 Å away) moves by under 0.05 Å on average, and its 4 nearest Mg (at first 2.15 Å away) move about 0.05 Å outwards. At a charge of −1, with one unpaired electron and 73% of the atoms' spin on one Zr, its nearest Zr (at first 2.06 Å away) moves about 0.15 Å inwards, and its 4 nearest Mg (at first 2.15 Å away) move about 0.05 Å outwards. At a charge of −2, with two unpaired electrons and 69% of the atoms' spin on one Zr, its nearest Zr (at first 2.06 Å away) moves about 0.25 Å inwards, and its 4 nearest Mg (at first 2.15 Å away) move by under 0.05 Å on average.", "At a charge of −2, DD-RSH-CAM leaves a force of 0.7 eV/Å, net of any in the perfect cell, on an atom, so that state might gain up to some tenths of an eV by relaxing.", "In the study in r²SCAN, the last electron at a charge of −1 and −2 is bound hardly more deeply, if at all, than one that traps itself in the perfect crystal, which gains 0.56 eV with its self-interaction avoided. So it may belong or pass to the host, and those charges may not be stable."]}, "run_times": {"this_property": ["Our DFT code, r²SCAN DFPT permittivity and Born charges with their ground state (15 atoms, 4×4×4 k-mesh, further k-points of its own for the field's response): 18 s on 4 vCPUs (AMD EPYC).", "Our DFT code, RPA@r²SCAN dielectric matrix at one q-point with its ground state (15 atoms, 4 k-points, 658 empty bands, 150 eV screening cutoff): 7 s on 16 vCPUs (AMD EPYC).", "Our DFT code, DD-RSH-CAM single point (15 atoms, 3×3×3 k-mesh): 10 s on 16 vCPUs (AMD EPYC).", "Our DFT code, DD-RSH-CAM's screened stand-in single point with band energies (15 atoms, 3×3×3 k-mesh, bands at 1 k-point): 15 s on 16 vCPUs (AMD EPYC).", "Our DFT code, r²SCAN single point (15 atoms, 4×4×4 k-mesh): 4 s on 4 vCPUs (AMD EPYC).", "Our DFT code, HSE06 single point with band energies (15 atoms, 3×3×3 k-mesh, bands at 1 k-point): 13 s on 16 vCPUs (AMD EPYC).", "Our DFT code, r²SCAN single point with band energies (15 atoms, 5×5×5 k-mesh, bands at 4 k-points): 6 s on 4 vCPUs (AMD EPYC).", "Our DFT code, r²SCAN DFPT Γ-point phonons, permittivity and Born charges with their ground state (15 atoms, 4×4×4 k-mesh, further k-points of its own for the field's response): 17 s on 16 vCPUs (AMD EPYC).", "pydefect, finite-size charge corrections, 19 runs: 2 to 3 s each on 4 vCPUs, summing to 42 s.", "Its runs, timed or not, include those on the perfect crystal, and the semilocal search for the defect's structures."]}}